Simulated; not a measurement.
{"fragment": "Al(N(CH3)2)I", "formula": "AlC2H6NI", "face": "Al₃Ti(110)", "about": "Part of a network of reactions for the thermal atomic layer deposition of Al3Ti on itself. The slab was cut from the crystal at rev-vdW-DF2's lattice (a = 3.833, c = 8.610 Å), and is 8.1 Å thick, with its lowest 57% of atoms held and Al outermost. In rev-vdW-DF2 it had the lowest surface energy of 23 endings of 9 low-index faces that aren't polar, each in its smallest cell, at chemical potentials midway between those of the film's equilibria with its two neighbouring solids. In rev-vdW-DF2's tests of this slab with Cl, CO and an adatom, a finer k-mesh than the energies' moved an energy of adsorption by up to 0.03 eV (1.9%), a wider cell (where the site was the same) by 0.007 eV (0.5%), and more held layers by 0.07 eV (4.5%), where the percentages are of those energies' mean size.", "method": "Plane-wave PAW DFT. rev-vdW-DF2 made the structures and vibrations, from starts that learned potentials proposed, and r²SCAN+rVV10, optB88-vdW and RPBE are single points on those structures. optB88-vdW is close kin to rev-vdW-DF2, so their agreement shows little, and RPBE has no dispersion, so it binds large fragments too weakly. A star marks what is adsorbed. Each fragment is alone in its cell on a clean face, where a film that grows is crowded and rough. Energies are electronic, with no zero-point energy unless they say so. The slab is Al66Ti18, with its lowest 48 atoms held, in a cell of 1.40 nm² by 25 Å, with a dipole correction. Its k-mesh is 2×2 shifted for structures and 3×3 shifted for energies, which are extrapolated from a Gaussian smearing of 0.2 eV. Each energy had a search for lower electronic states. rev-vdW-DF2's also tested for a magnet, and the other methods have spin only where it found one. Free molecules and solids were relaxed in rev-vdW-DF2 too, in cells and meshes of their own, and each method has one cutoff for them and the slab. Atoms count as bonded within 1.22 times the sum of their covalent radii plus 0.1 Å, and hollows of different stacking aren't told apart. Wavenumbers are with the slab held still, so by the reduced mass the stretch of a bond to one of its atoms is too low, by up to about half where that atom is much the lighter.", "search": "The learned potential PET-MAD relaxed 112 starts, which were made by docking it at random sites. It then tried 96 changes to the lowest. Another learned potential relaxed 144 more starts. DFT relaxed 3 of the proposed structures.", "known_errors": ["Against 9 binding energies of H, O and small molecules on Ru, Rh and Ir, derived from measurements, the mean absolute error was 0.33 eV (29% of the mean size) in rev-vdW-DF2, 0.49 (43%) in r²SCAN+rVV10, 0.33 (29%) in optB88-vdW and 0.29 (25%) in RPBE. In rev-vdW-DF2, all of them were too strong. RPBE's error is mostly that of NH₃ and two alkanes, which it binds too weakly or not at all. In rev-vdW-DF2, 7 differences between them of over 0.2 eV (0.61 on average) were 25% off, and 100% had the right sign. So rev-vdW-DF2 missed our pass mark (0.2 eV and 25%, with differences under 50% off and 85% right in sign). Trends between faces are barely tested. No measured case had a halogen, a precursor or a large ligand, or was on Mo or a compound.", "In all 26 whole reactions that were checked against tabulated enthalpies (of metal halides, carbonyls and RuO₄), all four methods put the way from the gaseous precursor to the film too far uphill, by a mean 1.6 to 1.9 eV a molecule (47% to 57% of the mean size). Their spread doesn't show this error, and how it's shared among the steps is unknown.", "A random 75 early fragments were searched again, about three times as hard and from another seed. In rev-vdW-DF2 that found a state over 0.1 eV lower (3% of a mean formation energy) in 6 of them, by at most 0.8 eV. The larger ones among them had had about 50 to 65 starts on PET-MAD, where later ones have 112."], "first_starts_that_became_something_else_on_PET-MAD": {"Al(N(CH3)2)* + I*": 6}, "formation_energy_eV": {"reaction": "Al(solid) + 2 CH4(g) + NH3(g) + HI(g) → Al(N(CH3)2)I* + 3 H2(g)", "rev-vdW-DF2": -1.42, "r²SCAN+rVV10": -1.31, "optB88-vdW": -1.61, "RPBE": -0.02, "range": "1.59 eV, 146% of their mean size (0.30 eV without RPBE)", "signs": "too near zero to tell"}, "in_rev-vdW-DF2": {"bonded": "Al to 4 Al and 1 Ti; N to 1 Al", "bonds_to_the_slab_Å": {"Al1–Ti(s)": [2.6], "Al1–Al(s)": [2.76, 2.84, 2.94, 2.99], "N6–Al(s)": [2.05]}, "own_bonds_Å": {"Al1–N6": 1.96, "C2–N6": 1.48, "N6–C7": 1.48, "Al1–I11": 2.6}, "bader_charge_e": -0.68, "bader_charges_e": {"Al1": 0.94, "C2": 0.29, "N6": -1.51, "C7": 0.28, "I11": -0.71}, "work_function_eV": {"clean": 4.3, "with_it": 4.13}, "d_band_centre_of_the_bonded_atoms_when_clean_eV": 1.23, "largest_move_of_a_slab_atom_Å": 0.2, "poses_and_their_eV_above_it_on_the_structures_mesh": [["Al to 4 Al and 1 Ti; N to 1 Al", 0.0], ["Al to 5 Al; N to 1 Al", 0.63]], "structure_Å": "Al1 0.00 0.00 1.30; C2 0.51 -2.35 2.97; H3 1.19 -3.20 3.17; H4 -0.41 -2.75 2.51; H5 0.24 -1.88 3.93; N6 1.17 -1.37 2.08; C7 2.38 -0.84 2.74; H8 3.10 -1.66 2.95; H9 2.11 -0.37 3.70; H10 2.87 -0.10 2.10; I11 -1.23 1.23 3.22; Ti(s) -0.04 0.12 -1.30; Al(s) 1.35 2.26 -0.02; Al(s) -1.42 -2.04 -0.08; Al(s) -1.43 2.29 0.00; Al(s) 1.42 -2.08 0.17"}, "run_times": ["a search for a fragment's poses with the learned potential PET-MAD (95 atoms): 893 s on 16 vCPUs (AMD EPYC).", "relaxations with a learned potential, and not DFT (95 atoms): 27 s on one shared H100.", "rev-vdW-DF2 relaxation of a slab, 4 runs (84 to 95 atoms): 22 to 278 s each on 16 vCPUs (AMD EPYC, Intel Xeon).", "rev-vdW-DF2 single point on a slab, with a search for lower electronic states, 3 runs (84 to 95 atoms): 16 to 228 s each on 16 vCPUs (AMD EPYC).", "r²SCAN+rVV10 single point on a slab, with a search for lower electronic states, 2 runs (84 to 95 atoms): 87 to 204 s each on 16 vCPUs (AMD EPYC, Intel Xeon).", "optB88-vdW single point on a slab, with a search for lower electronic states, 2 runs (84 to 95 atoms): 23 to 69 s each on 16 vCPUs (AMD EPYC).", "RPBE single point on a slab, with a search for lower electronic states, 2 runs (84 to 95 atoms): 21 to 126 s each on 16 vCPUs (AMD EPYC, Intel Xeon).", "rev-vdW-DF2 force constants of an adsorbate by finite differences in the DFT code, 2 runs (95 atoms): 454 to 668 s each on 16 vCPUs (AMD EPYC, Intel Xeon)."]}